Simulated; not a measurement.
{"formula": "Ta5AuS", "space_group": "F-43m", "property": "plasma frequency and Fermi velocity", "method": {"name": "r²SCAN", "program": "The DFT code and BoltzTraP2 26.3.1", "known_error": "In our tests on 28 metals, its plasma frequencies missed the measured ones by 13% in the median and were mostly too high, most of all in the magnets Fe and FeSn, at 1.7 and 2.6 times the measured."}, "notes": ["BoltzTraP2 interpolated the bands from 56 irreducible k-points. The sums over the Fermi surface are at 300 K, without spin–orbit coupling. The plasma frequency is Drude's, unscreened. All electrons are taken to have one mean free path λ, which isn't calculated. Correlations that make electrons heavier are left out."], "structure": {"cell": {"a": 12.551}, "sites": [["Ta", "16e", 0.0818, 0.0818, 0.0818], ["Ta", "16e", 0.8676, 0.8676, 0.8676], ["Ta", "24f", 0.2768, 0, 0], ["Ta", "24g", 0.0515, 0.25, 0.25], ["Au", "16e", 0.6495, 0.6495, 0.6495], ["S", "16e", 0.3808, 0.3808, 0.3808]], "relaxed_in": "r²SCAN", "starting_structure": "a calculated one from the Materials Project"}, "values": {"plasma_frequency_eV": 1.78, "rms_fermi_velocity_1e5_m_per_s": 2.08, "resistivity_times_mean_free_path_1e-16_ohm_m2": 34.9}, "ground_state": {"method": "r²SCAN", "program": "dft", "energy_above_hull_meV_per_atom": 0, "magnetic_order": "none"}, "notes_on_the_results": {"notes": ["On their own k-mesh, these sums have 0.49 states per eV and atom at the Fermi level."]}, "run_times": {"this_property": ["r²SCAN single point with band energies, 5 runs (28 atoms, 5×5×5 k-mesh): from 24 s (bands at 16 k-points) to 3.0 min (bands at 320 k-points) on 16 vCPUs (AMD EPYC), summing to 7.4 min.", "BoltzTraP2, band interpolation and Boltzmann transport, 3 runs (28 atoms, 10 bands): from 3 s (16 irreducible k-points) to 3 s (56 irreducible k-points) on 4 vCPUs (Intel Xeon), summing to 9 s.", "Together these used 2.0 vCPU-hours."]}}